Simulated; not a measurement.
{"formula": "Mn5Ru3", "space_group": "Cmmm", "property": "magnetic ground state among collinear orders", "method": {"name": "r²SCAN", "program": "dft", "known_error": "On metals of V to Ni other than oxides and halides in our tests, it told rightly whether a magnet has a net moment or is an antiferromagnet in 82 of 96, made strong magnets' net moments 14% too large on average, and gave moments to 13 of 22 that have no magnetic order. Its competing phases and elements may have used any of our builds. Put on one zero, their energies agreed within 0.13 meV per atom in nine of ten, but about one magnetic run in fifty ended in another state."}, "notes": ["The moments are spins alone, and a site's is that within a sphere whose radius is about 0.4 of its atom's shortest bond.", "A label such as Mn1 counts that element's sites, in the structure's order.", "The polarisation is averaged over about 0.1 eV.", "Moments that are too large can reverse the polarisation's sign, as they do in iron.", "In our tests r²SCAN made most magnetic metals' net moments too large, a few by over half. A weak moment can be several times too large, and even a large one may not be real.", "r²SCAN's large moments on Mn made several metals' volumes over 5% too large in our tests."], "caution": "Some of these results are doubtful; see the notes after them.", "structure": {"cell": {"a": 7.564, "b": 7.332, "c": 3.901}, "sites": [["Mn", "2a", 0, 0, 0], ["Mn", "4e", 0.25, 0.25, 0], ["Mn", "4h", 0.2694, 0, 0.5], ["Ru", "2b", 0.5, 0, 0], ["Ru", "4j", 0, 0.2285, 0.5]], "relaxed_in": "r²SCAN", "starting_structure": "a calculated one from the Alexandria database"}, "values": {"magnetic_order": "ferrimagnetic", "kind_of_order_is_decided_in_this_method": true, "net_moment_μB_per_formula_unit": 3.34, "magnetisation_T": 0.36, "site_moments_μB": {"Mn1": 3.54, "Mn2": -3.52, "Mn3": 3.47, "Ru1": -0.08}, "spin_polarisation_at_fermi_level_percent": 24, "list_of_orders": [{"order": "the ground state's order (spins opposed in all of the Mn1–Mn2 pairs at 2.63 Å and all of the Mn2–Mn3 pairs at 2.68 Å)", "energy_meV_per_magnetic_atom": -409}, {"order": "spins opposed in none of the Mn1–Mn2 pairs at 2.63 Å and all of the Mn2–Mn3 pairs at 2.68 Å", "energy_meV_per_magnetic_atom": -328}, {"order": "spins opposed in half of the Mn1–Mn2 pairs at 2.63 Å and half of the Mn2–Mn3 pairs at 2.68 Å", "energy_meV_per_magnetic_atom": -271}, {"order": "parallel spins on Mn1, Mn2 and Mn3 with Ru1 opposed", "energy_meV_per_magnetic_atom": 0}]}, "ground_state": {"method": "r²SCAN", "program": "dft", "energy_above_hull_meV_per_atom": 2}, "notes_on_the_results": {"notes": ["By their coarse meshes of k-points, the list's energies can be several meV off.", "Spins are opposed in all of the Mn1–Mn2 pairs at 2.63 Å and in all of the Mn2–Mn3 pairs at 2.68 Å.", "This is the lowest state found from 30 collinear starts. The list's distances and energies, per Mn, are from rougher runs with fewer k-points, on one structure close to the final one. With the two compared states relaxed and with the full k-points, this state lies 219 meV per Mn below parallel spins. The list leaves out further states, from −237 up."]}}